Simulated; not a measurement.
{"fragment": "SiHSiH", "formula": "Si2H2", "face": "Ru(10-15)", "about": "Part of a network of reactions for the thermal atomic layer deposition of Ru on itself. The slab was cut from the crystal at rev-vdW-DF2's lattice (a = 2.711, c = 4.276 Å), and is 7.2 Å thick, with its lowest 50% of atoms held. It has narrow (0001) terraces, between steps of both close-packed sorts. In rev-vdW-DF2's tests of this slab with Cl, CO and an adatom, a finer k-mesh than the energies' moved an energy of adsorption by up to 0.01 eV (0.6%), a wider cell (where the site was the same) by 0.01 eV (0.6%), and more held layers by 0.13 eV (7.0%), where the percentages are of those energies' mean size.", "method": "Plane-wave PAW DFT. rev-vdW-DF2 made the structures and vibrations, from starts that learned potentials proposed, and r²SCAN+rVV10, optB88-vdW and RPBE are single points on those structures. optB88-vdW is close kin to rev-vdW-DF2, so their agreement shows little, and RPBE has no dispersion, so it binds large fragments too weakly. A star marks what is adsorbed. Each fragment is alone in its cell on a clean face, where a film that grows is crowded and rough. Energies are electronic, with no zero-point energy unless they say so. The slab is Ru80, with its lowest 40 atoms held, in a cell of 1.35 nm² by 22.5 Å, with a dipole correction. Its k-mesh is 2×2 shifted for structures and 3×3 for energies, which are extrapolated from a Gaussian smearing of 0.2 eV. Each energy had a search for lower electronic states. rev-vdW-DF2's also tested for a magnet, and the other methods have spin only where it found one. Free molecules and solids were relaxed in rev-vdW-DF2 too, in cells and meshes of their own, and each method has one cutoff for them and the slab. Atoms count as bonded within 1.22 times the sum of their covalent radii plus 0.1 Å, and hollows of different stacking aren't told apart. Wavenumbers are with the slab held still, so by the reduced mass the stretch of a bond to one of its atoms is too low, by up to about half where that atom is much the lighter.", "search": "The learned potential PET-MAD relaxed 40 starts, which were made by docking it at random sites. It then tried 16 changes to the lowest. Another learned potential relaxed 96 more starts. DFT relaxed 2 of the proposed structures.", "known_errors": ["Against 9 binding energies of H, O and small molecules on Ru, Rh and Ir, derived from measurements, the mean absolute error was 0.33 eV (29% of the mean size) in rev-vdW-DF2, 0.49 (43%) in r²SCAN+rVV10, 0.33 (29%) in optB88-vdW and 0.29 (25%) in RPBE. In rev-vdW-DF2, all of them were too strong. RPBE's error is mostly that of NH₃ and two alkanes, which it binds too weakly or not at all. In rev-vdW-DF2, 7 differences between them of over 0.2 eV (0.61 on average) were 25% off, and 100% had the right sign. So rev-vdW-DF2 missed our pass mark (0.2 eV and 25%, with differences under 50% off and 85% right in sign). Trends between faces are barely tested. No measured case had a halogen, a precursor or a large ligand, or was on Mo or a compound.", "A random 75 early fragments were searched again, about three times as hard and from another seed. In rev-vdW-DF2 that found a state over 0.1 eV lower (3% of a mean formation energy) in 6 of them, by at most 0.8 eV. The larger ones among them had had about 50 to 65 starts on PET-MAD, where later ones have 112."], "first_starts_that_became_something_else_on_PET-MAD": {"2 SiH*": 9, "SiHSi* + H*": 8, "2 H* + 2 Si*": 3, "SiH* + H* + Si*": 3, "others": 1}, "formation_energy_eV": {"reaction": "2 SiH4(g) → SiHSiH* + 3 H2(g)", "rev-vdW-DF2": -4.89, "r²SCAN+rVV10": -5.32, "optB88-vdW": -4.49, "RPBE": -4.02, "range": "1.30 eV, 28% of their mean size (0.83 eV without RPBE)", "signs": "agree"}, "in_rev-vdW-DF2": {"bonded": "Si to 5 Ru (×2)", "bonds_to_the_slab_Å": {"Si1–Ru(s)": [2.43, 2.46, 2.49, 2.53, 2.85], "Si3–Ru(s)": [2.43, 2.46, 2.49, 2.53, 2.85]}, "own_bonds_Å": {"Si1–H2": 1.5, "Si1–Si3": 2.9, "Si3–H4": 1.5}, "bader_charge_e": 0.59, "bader_charges_e": {"Si1": 0.91, "H2": -0.62, "Si3": 0.91, "H4": -0.62}, "work_function_eV": {"clean": 4.87, "with_it": 4.92}, "d_band_centre_of_the_bonded_atoms_when_clean_eV": -1.45, "largest_move_of_a_slab_atom_Å": 0.07, "wavenumbers_cm-1": "211 212 215 251 308 312 441 444 545 549 2063 2069", "poses_and_their_eV_above_it_on_the_structures_mesh": [["Si to 5 Ru (×2)", 0.0], ["Si to 5 Ru (×2); H to 1 Ru", 0.05]], "structure_Å": "Si1 0.00 0.00 0.53; H2 -0.70 -0.15 1.86; Si3 0.31 -2.88 0.53; H4 -0.40 -2.89 1.86; Ru(s) -0.16 -1.48 -1.47; Ru(s) -0.45 1.26 -1.50; Ru(s) -2.54 -0.36 -0.70; Ru(s) 2.12 -1.23 -0.08; Ru(s) 1.86 1.48 -0.12; Ru(s) 0.14 -4.21 -1.49; Ru(s) -2.25 -3.08 -0.70; Ru(s) 2.44 -3.93 -0.12"}, "run_times": ["a search for a fragment's poses with the learned potential PET-MAD (84 atoms): 283 s on 16 vCPUs (Intel Xeon).", "relaxations with a learned potential, and not DFT (84 atoms): 15 s on one shared H100.", "rev-vdW-DF2 relaxation of a slab, 3 runs (80 to 84 atoms): 45 to 134 s each on 16 vCPUs (AMD EPYC, Intel Xeon).", "rev-vdW-DF2 single point on a slab, with a search for lower electronic states, 3 runs (80 to 84 atoms): 29 to 407 s each on 16 vCPUs (AMD EPYC).", "r²SCAN+rVV10 single point on a slab, with a search for lower electronic states, 2 runs (80 to 84 atoms): 156 to 268 s each on 16 vCPUs (AMD EPYC, Intel Xeon).", "optB88-vdW single point on a slab, with a search for lower electronic states, 2 runs (80 to 84 atoms): 54 to 58 s each on 16 vCPUs (AMD EPYC).", "RPBE single point on a slab, with a search for lower electronic states, 2 runs (80 to 84 atoms): 37 to 130 s each on 16 vCPUs (AMD EPYC, Intel Xeon).", "rev-vdW-DF2 force constants of an adsorbate by finite differences in the DFT code (84 atoms): 504 s on 16 vCPUs (AMD EPYC)."]}